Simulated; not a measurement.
{"material": "amorphous P₀.₈B₀.₂O₁.₆₇N₀.₄₂ on 4H-SiC", "family": "amorphous insulators on GaN and silicon carbide", "design": {"channel": "4H-SiC", "host": "P", "guest": "B", "share": 0.2, "nitrogen": 0.2}, "what": "one periodic stack of amorphous P₀.₈B₀.₂O₁.₆₇N₀.₄₂ and 4H-SiC(0001), with two interfaces", "formula": "B7C120H24N17O67P28Si120", "method": "Quenched from the melt with the learned potential PET-MAD, and partly relaxed in r²SCAN with the channel's inner planes held. The barriers use this stack's line-up, HSE06 edges for the channel, and dielectric-dependent PBE0 edges for the vibrating glass. The channel is two mirrored halves, whose backs are capped with hydrogen and face each other across a gap.", "check_against_measurements": {"summary": "Barriers for holes were compared with 18 photoemission values from three groups, mostly of simple oxides on GaN. A change of insulator within one group's values was 0.63 eV off, against 1.03 eV for predicting no change, but among the metal oxides alone it was hardly better than predicting no change. Barriers for electrons failed the same check (1.6 eV off, no better than no change), and oxynitrides, the interface's own dipole and the other properties are unchecked.", "properties": {"barrier for holes": {"bar": "missed, with an error in a change of 0.63 eV, where 0.5 was allowed and predicting no change gives 1.03", "least_change_taken_as_resolved": "0.65 eV"}}, "failed": {"barrier for electrons": "an error in a change of 1.63 eV, against a bar of 0.50 and 1.60 for predicting no change"}}, "known_limit": "Against 12 measured cases on GaN and SiC, ten of this method's conduction edges were within about 0.8 eV, as often high as low. MgO's was about 3 eV too low, and that of an oxide of Al and Ti 1.5 eV too high. So a change in the barrier for electrons between insulators was no better than predicting none.", "caveats": ["By our own rule, a cell is partly crystallised if its cations' strongest Bragg peak is over half a perfect crystal's. Glassy ones have 0.15 to 0.4 of it, and some lie between.", "The hybrid's gaps of these glasses can miss those of real films by about 2 eV either way. Silica's is 9.9 eV against a measured 8.9 (Afanas'ev and Stesmans, 2000), and MgO's barriers on GaN are 2.3 eV for holes and 0.1 for electrons, against a measured 1.2 and 2.8 (Supardan and colleagues, 2019)."], "quench_ps": 14.1, "partly_crystallised": false, "strongest_bragg_peak_of_the_cations": 0.317, "barriers_ev": {"electrons": 4.977, "holes": 0.357}, "r2scan_gap_at_one_k_point_ev": 0.39, "largest_force_left_ev_angstrom": 0.649, "structure_from_learned_potential": {"lattice_angstrom": [[9.228, 5.328, 0.0], [-9.228, 5.328, 0.0], [0.0, 0.0, 47.234]], "sites_fractional": [["Si", 0.9975, 0.4975, 0.5804], ["Si", 0.1651, 0.8329, 0.5792], ["Si", 0.0017, 0.9969, 0.5793], ["Si", 0.1719, 0.3404, 0.5794], ["Si", 0.3361, 0.6604, 0.5802], ["Si", 0.334, 0.1664, 0.5793], ["Si", 0.4945, 0.494, 0.5786], ["Si", 0.6669, 0.8328, 0.5819], ["Si", 0.5051, 0.0017, 0.5804], ["Si", 0.6614, 0.335, 0.5801], ["Si", 0.8383, 0.6715, 0.5796], ["Si", 0.8405, 0.1692, 0.5797], ["C", 0.1678, 0.6649, 0.5686], ["C", 0.3352, 0.9994, 0.5677], ["C", 0.167, 0.1675, 0.5677], ["C", 0.3359, 0.5007, 0.5645], ["C", 0.5008, 0.8324, 0.5679], ["C", 0.4985, 0.331, 0.5653], ["C", 0.6662, 0.6655, 0.5684], ["C", 0.8335, 0.998, 0.5676], ["C", 0.671, 0.1709, 0.568], ["C", 0.8315, 0.5, 0.5678], ["C", 0.0015, 0.8334, 0.5647], ["C", 0.0025, 0.3356, 0.5664], ["Si", 0.1668, 0.6659, 0.5273], ["Si", 0.3337, 0.9999, 0.5269], ["Si", 0.1668, 0.1669, 0.527], ["Si", 0.3338, 0.5002, 0.5258], ["Si", 0.5003, 0.8329, 0.5272], ["Si", 0.4996, 0.3329, 0.526], ["Si", 0.6665, 0.6669, 0.5273], ["Si", 0.833, 0.9992, 0.527], ["Si", 0.6675, 0.1678, 0.5271], ["Si", 0.8327, 0.4998, 0.527], ["Si", 0.0001, 0.8333, 0.5258], ["Si", 0.0004, 0.334, 0.5266], ["C", 0.1667, 0.5, 0.5137], ["C", 0.3333, 0.8333, 0.5137], ["C", 0.1667, 1.0, 0.5137], ["C", 0.3333, 0.3333, 0.5137], ["C", 0.5, 0.6667, 0.5137], ["C", 0.5, 0.1667, 0.5137], ["C", 0.6667, 0.5, 0.5137], ["C", 0.8333, 0.8333, 0.5137], ["C", 0.6667, 1.0, 0.5137], ["C", 0.8333, 0.3333, 0.5137], ["C", 0.0, 0.6667, 0.5137], ["C", 0.0, 0.1667, 0.5137], ["Si", 0.1667, 0.5, 0.4736], ["Si", 0.3333, 0.8333, 0.4736], ["Si", 0.1667, 1.0, 0.4736], ["Si", 0.3333, 0.3333, 0.4736], ["Si", 0.5, 0.6667, 0.4736], ["Si", 0.5, 0.1667, 0.4736], ["Si", 0.6667, 0.5, 0.4736], ["Si", 0.8333, 0.8333, 0.4736], ["Si", 0.6667, 1.0, 0.4736], ["Si", 0.8333, 0.3333, 0.4736], ["Si", 0.0, 0.6667, 0.4736], ["Si", 0.0, 0.1667, 0.4736], ["C", 0.1667, 0.6667, 0.4602], ["C", 0.3333, 0.0, 0.4602], ["C", 0.1667, 0.1667, 0.4602], ["C", 0.3333, 0.5, 0.4602], ["C", 0.5, 0.8333, 0.4602], ["C", 0.5, 0.3333, 0.4602], ["C", 0.6667, 0.6667, 0.4602], ["C", 0.8333, 0.0, 0.4602], ["C", 0.6667, 0.1667, 0.4602], ["C", 0.8333, 0.5, 0.4602], ["C", 0.0, 0.8333, 0.4602], ["C", 0.0, 0.3333, 0.4602], ["Si", 0.1667, 0.6667, 0.4203], ["Si", 0.3333, 0.0, 0.4203], ["Si", 0.1667, 0.1667, 0.4203], ["Si", 0.3333, 0.5, 0.4203], ["Si", 0.5, 0.8333, 0.4203], ["Si", 0.5, 0.3333, 0.4203], ["Si", 0.6667, 0.6667, 0.4203], ["Si", 0.8333, 0.0, 0.4203], ["Si", 0.6667, 0.1667, 0.4203], ["Si", 0.8333, 0.5, 0.4203], ["Si", 0.0, 0.8333, 0.4203], ["Si", 0.0, 0.3333, 0.4203], ["C", 1.0, 0.5, 0.4071], ["C", 0.1667, 0.8333, 0.4071], ["C", 0.0, 0.0, 0.4071], ["C", 0.1667, 0.3333, 0.4071], ["C", 0.3333, 0.6667, 0.4071], ["C", 0.3333, 0.1667, 0.4071], ["C", 0.5, 0.5, 0.4071], ["C", 0.6667, 0.8333, 0.4071], ["C", 0.5, 1.0, 0.4071], ["C", 0.6667, 0.3333, 0.4071], ["C", 0.8333, 0.6667, 0.4071], ["C", 0.8333, 0.1667, 0.4071], ["Si", 1.0, 0.5, 0.367], ["Si", 0.1667, 0.8333, 0.367], ["Si", 0.0, 0.0, 0.367], ["Si", 0.1667, 0.3333, 0.367], ["Si", 0.3333, 0.6667, 0.367], ["Si", 0.3333, 0.1667, 0.367], ["Si", 0.5, 0.5, 0.367], ["Si", 0.6667, 0.8333, 0.367], ["Si", 0.5, 1.0, 0.367], ["Si", 0.6667, 0.3333, 0.367], ["Si", 0.8333, 0.6667, 0.367], ["Si", 0.8333, 0.1667, 0.367], ["C", 0.1667, 0.6667, 0.3536], ["C", 0.3333, 0.0, 0.3536], ["C", 0.1667, 0.1667, 0.3536], ["C", 0.3333, 0.5, 0.3536], ["C", 0.5, 0.8333, 0.3536], ["C", 0.5, 0.3333, 0.3536], ["C", 0.6667, 0.6667, 0.3536], ["C", 0.8333, 0.0, 0.3536], ["C", 0.6667, 0.1667, 0.3536], ["C", 0.8333, 0.5, 0.3536], ["C", 0.0, 0.8333, 0.3536], ["C", 0.0, 0.3333, 0.3536], ["H", 0.1667, 0.6667, 0.331], ["H", 0.3333, 0.0, 0.331], ["H", 0.1667, 0.1667, 0.331], ["H", 0.3333, 0.5, 0.331], ["H", 0.5, 0.8333, 0.331], ["H", 0.5, 0.3333, 0.331], ["H", 0.6667, 0.6667, 0.331], ["H", 0.8333, 0.0, 0.331], ["H", 0.6667, 0.1667, 0.331], ["H", 0.8333, 0.5, 0.331], ["H", 0.0, 0.8333, 0.331], ["H", 0.0, 0.3333, 0.331], ["Si", 0.9995, 0.5039, 0.0015], ["Si", 0.1607, 0.8308, 0.0007], ["Si", 0.0052, 0.998, 0.9999], ["Si", 0.1662, 0.3344, 0.0013], ["Si", 0.3267, 0.6663, 0.9983], ["Si", 0.3357, 0.176, 0.9981], ["Si", 0.5033, 0.5081, 0.9992], ["Si", 0.6655, 0.8335, 0.9998], ["Si", 0.503, 0.0053, 0.9999], ["Si", 0.6681, 0.3316, 0.0011], ["Si", 0.8356, 0.6658, 0.0014], ["Si", 0.8308, 0.1687, 0.0008], ["C", 0.1663, 0.6683, 0.014], ["C", 0.3322, 0.0033, 0.0108], ["C", 0.1679, 0.168, 0.0133], ["C", 0.3352, 0.5035, 0.0125], ["C", 0.498, 0.834, 0.0117], ["C", 0.5029, 0.3394, 0.0119], ["C", 0.6691, 0.6696, 0.0128], ["C", 0.835, 0.0009, 0.0112], ["C", 0.6659, 0.1667, 0.0152], ["C", 0.8316, 0.4987, 0.0143], ["C", 0.9978, 0.8322, 0.015], ["C", 0.9987, 0.3352, 0.013], ["Si", 0.1669, 0.6671, 0.0537], ["Si", 0.333, 0.0009, 0.0526], ["Si", 0.1673, 0.1666, 0.0533], ["Si", 0.3341, 0.501, 0.0531], ["Si", 0.4993, 0.8334, 0.0529], ["Si", 0.5002, 0.3346, 0.053], ["Si", 0.667, 0.6671, 0.0534], ["Si", 0.8336, 0.9999, 0.0529], ["Si", 0.6665, 0.1666, 0.0542], ["Si", 0.833, 0.4996, 0.054], ["Si", 0.9995, 0.8331, 0.0541], ["Si", 0.9995, 0.3337, 0.0535], ["C", 0.1667, 0.5, 0.0665], ["C", 0.3333, 0.8333, 0.0665], ["C", 0.1667, 1.0, 0.0665], ["C", 0.3333, 0.3333, 0.0665], ["C", 0.5, 0.6667, 0.0665], ["C", 0.5, 0.1667, 0.0665], ["C", 0.6667, 0.5, 0.0665], ["C", 0.8333, 0.8333, 0.0665], ["C", 0.6667, 1.0, 0.0665], ["C", 0.8333, 0.3333, 0.0665], ["C", 0.0, 0.6667, 0.0665], ["C", 0.0, 0.1667, 0.0665], ["Si", 0.1667, 0.5, 0.1066], ["Si", 0.3333, 0.8333, 0.1066], ["Si", 0.1667, 1.0, 0.1066], ["Si", 0.3333, 0.3333, 0.1066], ["Si", 0.5, 0.6667, 0.1066], ["Si", 0.5, 0.1667, 0.1066], ["Si", 0.6667, 0.5, 0.1066], ["Si", 0.8333, 0.8333, 0.1066], ["Si", 0.6667, 1.0, 0.1066], ["Si", 0.8333, 0.3333, 0.1066], ["Si", 0.0, 0.6667, 0.1066], ["Si", 0.0, 0.1667, 0.1066], ["C", 0.1667, 0.6667, 0.12], ["C", 0.3333, 0.0, 0.12], ["C", 0.1667, 0.1667, 0.12], ["C", 0.3333, 0.5, 0.12], ["C", 0.5, 0.8333, 0.12], ["C", 0.5, 0.3333, 0.12], ["C", 0.6667, 0.6667, 0.12], ["C", 0.8333, 0.0, 0.12], ["C", 0.6667, 0.1667, 0.12], ["C", 0.8333, 0.5, 0.12], ["C", 0.0, 0.8333, 0.12], ["C", 0.0, 0.3333, 0.12], ["Si", 0.1667, 0.6667, 0.1599], ["Si", 0.3333, 0.0, 0.1599], ["Si", 0.1667, 0.1667, 0.1599], ["Si", 0.3333, 0.5, 0.1599], ["Si", 0.5, 0.8333, 0.1599], ["Si", 0.5, 0.3333, 0.1599], ["Si", 0.6667, 0.6667, 0.1599], ["Si", 0.8333, 0.0, 0.1599], ["Si", 0.6667, 0.1667, 0.1599], ["Si", 0.8333, 0.5, 0.1599], ["Si", 0.0, 0.8333, 0.1599], ["Si", 0.0, 0.3333, 0.1599], ["C", 1.0, 0.5, 0.1731], ["C", 0.1667, 0.8333, 0.1731], ["C", 0.0, 0.0, 0.1731], ["C", 0.1667, 0.3333, 0.1731], ["C", 0.3333, 0.6667, 0.1731], ["C", 0.3333, 0.1667, 0.1731], ["C", 0.5, 0.5, 0.1731], ["C", 0.6667, 0.8333, 0.1731], ["C", 0.5, 1.0, 0.1731], ["C", 0.6667, 0.3333, 0.1731], ["C", 0.8333, 0.6667, 0.1731], ["C", 0.8333, 0.1667, 0.1731], ["Si", 1.0, 0.5, 0.2132], ["Si", 0.1667, 0.8333, 0.2132], ["Si", 0.0, 0.0, 0.2132], ["Si", 0.1667, 0.3333, 0.2132], ["Si", 0.3333, 0.6667, 0.2132], ["Si", 0.3333, 0.1667, 0.2132], ["Si", 0.5, 0.5, 0.2132], ["Si", 0.6667, 0.8333, 0.2132], ["Si", 0.5, 1.0, 0.2132], ["Si", 0.6667, 0.3333, 0.2132], ["Si", 0.8333, 0.6667, 0.2132], ["Si", 0.8333, 0.1667, 0.2132], ["C", 0.1667, 0.6667, 0.2266], ["C", 0.3333, 0.0, 0.2266], ["C", 0.1667, 0.1667, 0.2266], ["C", 0.3333, 0.5, 0.2266], ["C", 0.5, 0.8333, 0.2266], ["C", 0.5, 0.3333, 0.2266], ["C", 0.6667, 0.6667, 0.2266], ["C", 0.8333, 0.0, 0.2266], ["C", 0.6667, 0.1667, 0.2266], ["C", 0.8333, 0.5, 0.2266], ["C", 0.0, 0.8333, 0.2266], ["C", 0.0, 0.3333, 0.2266], ["H", 0.1667, 0.6667, 0.2492], ["H", 0.3333, 0.0, 0.2492], ["H", 0.1667, 0.1667, 0.2492], ["H", 0.3333, 0.5, 0.2492], ["H", 0.5, 0.8333, 0.2492], ["H", 0.5, 0.3333, 0.2492], ["H", 0.6667, 0.6667, 0.2492], ["H", 0.8333, 0.0, 0.2492], ["H", 0.6667, 0.1667, 0.2492], ["H", 0.8333, 0.5, 0.2492], ["H", 0.0, 0.8333, 0.2492], ["H", 0.0, 0.3333, 0.2492], ["O", 0.107, 0.9895, 0.7542], ["O", 0.8044, 0.67, 0.8271], ["O", 0.0541, 0.1682, 0.8631], ["P", 0.494, 0.2943, 0.6937], ["B", 0.2941, 0.6317, 0.9341], ["P", 0.6932, 0.644, 0.891], ["O", 0.2755, 0.4365, 0.66], ["N", 0.4732, 0.5408, 0.757], ["P", 0.3193, 0.5271, 0.7604], ["O", 0.9697, 0.4843, 0.6147], ["N", 0.194, 0.4766, 0.9252], ["O", 0.376, 0.1621, 0.7047], ["P", 0.8169, 0.9984, 0.8129], ["B", 0.8533, 0.6098, 0.7369], ["N", 0.3912, 0.5922, 0.8421], ["O", 0.3065, 0.6613, 0.9645], ["N", 0.0999, 0.4024, 0.8359], ["P", 0.7649, 0.7531, 0.6932], ["O", 0.7224, 0.0667, 0.826], ["N", 0.6596, 0.4863, 0.8913], ["O", 0.5834, 0.6759, 0.8757], ["O", 0.2582, 0.7241, 0.9171], ["O", 0.8687, 0.7008, 0.614], ["N", 0.2036, 0.0075, 0.9288], ["P", 0.8681, 0.1809, 0.6468], ["O", 0.9767, 0.3433, 0.6556], ["O", 0.9958, 0.5284, 0.9666], ["B", 0.1933, 0.3576, 0.9399], ["B", 0.4514, 0.5622, 0.8649], ["P", 0.0115, 0.4992, 0.647], ["O", 0.6247, 0.3415, 0.6156], ["O", 0.0071, 0.9725, 0.6138], ["O", 0.7141, 0.1656, 0.6513], ["O", 0.7043, 0.5472, 0.7419], ["N", 0.074, 0.5247, 0.8835], ["O", 0.1619, 0.3371, 0.9676], ["P", 0.5753, 0.6819, 0.9441], ["P", 0.3389, 0.499, 0.6326], ["P", 0.789, 0.4903, 0.6879], ["N", 0.6602, 0.3383, 0.6939], ["O", 0.5195, 0.5429, 0.9632], ["O", 0.529, 0.0114, 0.614], ["P", 0.5664, 0.5499, 0.7314], ["O", 0.4548, 0.6752, 0.9264], ["B", 0.1159, 0.9408, 0.9517], ["N", 0.4371, 0.2463, 0.9111], ["O", 0.8946, 0.5573, 0.7134], ["O", 0.2441, 0.3112, 0.8236], ["O", 0.8462, 0.6506, 0.966], ["O", 0.232, 0.5215, 0.7362], ["N", 0.306, 0.0158, 0.8523], ["O", 0.7446, 0.9072, 0.7887], ["O", 0.5798, 0.1101, 0.861], ["P", 0.0079, 0.8376, 0.6282], ["O", 0.9064, 0.0857, 0.6611], ["O", 0.473, 0.3359, 0.6597], ["O", 0.7413, 0.6052, 0.6799], ["P", 0.4969, 0.3565, 0.8863], ["O", 0.5041, 0.1637, 0.8131], ["N", 0.4588, 0.4549, 0.6146], ["O", 0.8426, 0.7588, 0.8791], ["O", 0.8247, 0.9101, 0.8407], ["O", 0.7386, 0.8241, 0.6673], ["P", 0.673, 0.1735, 0.9516], ["O", 0.1655, 0.8304, 0.7185], ["P", 0.9891, 0.6601, 0.9524], ["O", 0.5349, 0.0363, 0.9653], ["P", 0.0785, 0.2373, 0.8321], ["P", 0.9418, 0.1315, 0.889], ["O", 0.191, 0.3741, 0.6128], ["O", 0.031, 0.9883, 0.9661], ["O", 0.3543, 0.1796, 0.6148], ["O", 0.3994, 0.4277, 0.8786], ["O", 0.5091, 0.6343, 0.6501], ["P", 0.117, 0.6806, 0.8998], ["P", 0.4784, 0.3237, 0.628], ["O", 0.9348, 0.0211, 0.9077], ["O", 0.8745, 0.5005, 0.6607], ["O", 0.4881, 0.4313, 0.7083], ["O", 0.9526, 0.7152, 0.7531], ["P", 0.3018, 0.1739, 0.9308], ["O", 0.8961, 0.8374, 0.7098], ["N", 0.5424, 0.89, 0.659], ["O", 0.3507, 0.6356, 0.6142], ["O", 0.353, 0.2131, 0.9641], ["O", 0.9926, 0.2829, 0.9016], ["O", 0.2224, 0.265, 0.9256], ["O", 0.8078, 0.1716, 0.9662], ["O", 0.4962, 0.2869, 0.8573], ["P", 0.548, 0.0304, 0.6478], ["O", 0.4525, 0.0804, 0.6582], ["O", 0.6252, 0.6955, 0.7132], ["N", 0.1208, 0.8119, 0.9649], ["O", 0.6739, 0.8387, 0.6169], ["O", 0.0084, 0.8335, 0.6586], ["B", 0.092, 0.4301, 0.903], ["O", 0.0195, 0.5961, 0.8345], ["P", 0.6029, 0.7958, 0.6479], ["P", 0.8784, 0.7966, 0.845], ["P", 0.7376, 0.1617, 0.8529], ["O", 0.6793, 0.176, 0.9211], ["O", 0.8716, 0.177, 0.6135], ["P", 0.2717, 0.4821, 0.8226], ["O", 0.6976, 0.7018, 0.9234], ["O", 0.7885, 0.0862, 0.8759], ["O", 0.1474, 0.7947, 0.8779], ["O", 0.6734, 0.3093, 0.9662], ["O", 0.6527, 0.8147, 0.9642], ["O", 0.1423, 0.8364, 0.6136], ["O", 0.0452, 0.8921, 0.8461], ["B", 0.1725, 0.9047, 0.8582], ["P", 0.9962, 0.4673, 0.8496], ["N", 0.9768, 0.1329, 0.8097], ["P", 0.4561, 0.1331, 0.8425], ["P", 0.0849, 0.8618, 0.7392], ["N", 0.2692, 0.5257, 0.791], ["N", 0.8419, 0.3258, 0.8519], ["O", 0.1498, 0.621, 0.6545], ["N", 0.9839, 0.6524, 0.9198]]}, "structure_after_r2scan": {"lattice_angstrom": [[9.228, 5.328, 0.0], [-9.228, 5.328, 0.0], [0.0, 0.0, 47.234]], "sites_fractional": [["Si", 0.9965, 0.4978, 0.5812], ["Si", 0.1641, 0.833, 0.5795], ["Si", 0.001, 0.9975, 0.5795], ["Si", 0.1702, 0.3401, 0.5796], ["Si", 0.3347, 0.6601, 0.5802], ["Si", 0.3332, 0.1664, 0.5794], ["Si", 0.4935, 0.4939, 0.5788], ["Si", 0.6656, 0.833, 0.5819], ["Si", 0.5038, 0.0014, 0.5804], ["Si", 0.6603, 0.3348, 0.5803], ["Si", 0.8373, 0.6717, 0.5798], ["Si", 0.838, 0.1696, 0.58], ["C", 0.1666, 0.6649, 0.5687], ["C", 0.3342, 0.9991, 0.5677], ["C", 0.1662, 0.1676, 0.5677], ["C", 0.3347, 0.5003, 0.5645], ["C", 0.4996, 0.8322, 0.5678], ["C", 0.4978, 0.3312, 0.5652], ["C", 0.6655, 0.6657, 0.5685], ["C", 0.8328, 0.9989, 0.5679], ["C", 0.6692, 0.1707, 0.5678], ["C", 0.8309, 0.5003, 0.568], ["C", 0.0007, 0.8336, 0.5648], ["C", 0.0007, 0.3356, 0.5666], ["Si", 0.1666, 0.6659, 0.5275], ["Si", 0.3335, 0.9997, 0.5271], ["Si", 0.1666, 0.1669, 0.5271], ["Si", 0.3337, 0.5001, 0.526], ["Si", 0.5, 0.8327, 0.5274], ["Si", 0.4996, 0.3329, 0.5261], ["Si", 0.6663, 0.6667, 0.5274], ["Si", 0.8329, 0.9993, 0.5273], ["Si", 0.6674, 0.168, 0.5272], ["Si", 0.8326, 0.4997, 0.5273], ["Si", 1.0, 0.8333, 0.5261], ["Si", 0.0002, 0.3341, 0.5269], ["C", 0.1667, 0.5, 0.5137], ["C", 0.3333, 0.8333, 0.5137], ["C", 0.1667, 1.0, 0.5137], ["C", 0.3333, 0.3333, 0.5137], ["C", 0.5, 0.6667, 0.5137], ["C", 0.5, 0.1667, 0.5137], ["C", 0.6667, 0.5, 0.5137], ["C", 0.8333, 0.8333, 0.5137], ["C", 0.6667, 1.0, 0.5137], ["C", 0.8333, 0.3333, 0.5137], ["C", 0.0, 0.6667, 0.5137], ["C", 0.0, 0.1667, 0.5137], ["Si", 0.1667, 0.5, 0.4736], ["Si", 0.3333, 0.8333, 0.4736], ["Si", 0.1667, 1.0, 0.4736], ["Si", 0.3333, 0.3333, 0.4736], ["Si", 0.5, 0.6667, 0.4736], ["Si", 0.5, 0.1667, 0.4736], ["Si", 0.6667, 0.5, 0.4736], ["Si", 0.8333, 0.8333, 0.4736], ["Si", 0.6667, 1.0, 0.4736], ["Si", 0.8333, 0.3333, 0.4736], ["Si", 0.0, 0.6667, 0.4736], ["Si", 0.0, 0.1667, 0.4736], ["C", 0.1667, 0.6667, 0.4602], ["C", 0.3333, 0.0, 0.4602], ["C", 0.1667, 0.1667, 0.4602], ["C", 0.3333, 0.5, 0.4602], ["C", 0.5, 0.8333, 0.4602], ["C", 0.5, 0.3333, 0.4602], ["C", 0.6667, 0.6667, 0.4602], ["C", 0.8333, 0.0, 0.4602], ["C", 0.6667, 0.1667, 0.4602], ["C", 0.8333, 0.5, 0.4602], ["C", 0.0, 0.8333, 0.4602], ["C", 0.0, 0.3333, 0.4602], ["Si", 0.1667, 0.6667, 0.4203], ["Si", 0.3333, 0.0, 0.4203], ["Si", 0.1667, 0.1667, 0.4203], ["Si", 0.3333, 0.5, 0.4203], ["Si", 0.5, 0.8333, 0.4203], ["Si", 0.5, 0.3333, 0.4203], ["Si", 0.6667, 0.6667, 0.4203], ["Si", 0.8333, 0.0, 0.4203], ["Si", 0.6667, 0.1667, 0.4203], ["Si", 0.8333, 0.5, 0.4203], ["Si", 0.0, 0.8333, 0.4203], ["Si", 0.0, 0.3333, 0.4203], ["C", 1.0, 0.5, 0.4071], ["C", 0.1667, 0.8333, 0.4071], ["C", 0.0, 0.0, 0.4071], ["C", 0.1667, 0.3333, 0.4071], ["C", 0.3333, 0.6667, 0.4071], ["C", 0.3333, 0.1667, 0.4071], ["C", 0.5, 0.5, 0.4071], ["C", 0.6667, 0.8333, 0.4071], ["C", 0.5, 1.0, 0.4071], ["C", 0.6667, 0.3333, 0.4071], ["C", 0.8333, 0.6667, 0.4071], ["C", 0.8333, 0.1667, 0.4071], ["Si", 1.0, 0.5, 0.367], ["Si", 0.1667, 0.8333, 0.367], ["Si", 0.0, 0.0, 0.367], ["Si", 0.1667, 0.3333, 0.367], ["Si", 0.3333, 0.6667, 0.367], ["Si", 0.3333, 0.1667, 0.367], ["Si", 0.5, 0.5, 0.367], ["Si", 0.6667, 0.8333, 0.367], ["Si", 0.5, 1.0, 0.367], ["Si", 0.6667, 0.3333, 0.367], ["Si", 0.8333, 0.6667, 0.367], ["Si", 0.8333, 0.1667, 0.367], ["C", 0.1667, 0.6667, 0.3536], ["C", 0.3333, 0.0, 0.3536], ["C", 0.1667, 0.1667, 0.3536], ["C", 0.3333, 0.5, 0.3536], ["C", 0.5, 0.8333, 0.3536], ["C", 0.5, 0.3333, 0.3536], ["C", 0.6667, 0.6667, 0.3536], ["C", 0.8333, 0.0, 0.3536], ["C", 0.6667, 0.1667, 0.3536], ["C", 0.8333, 0.5, 0.3536], ["C", 0.0, 0.8333, 0.3536], ["C", 0.0, 0.3333, 0.3536], ["H", 0.1667, 0.6667, 0.331], ["H", 0.3333, 0.0, 0.331], ["H", 0.1667, 0.1667, 0.331], ["H", 0.3333, 0.5, 0.331], ["H", 0.5, 0.8333, 0.331], ["H", 0.5, 0.3333, 0.331], ["H", 0.6667, 0.6667, 0.331], ["H", 0.8333, 0.0, 0.331], ["H", 0.6667, 0.1667, 0.331], ["H", 0.8333, 0.5, 0.331], ["H", 0.0, 0.8333, 0.331], ["H", 0.0, 0.3333, 0.331], ["Si", 0.9993, 0.5016, 0.0015], ["Si", 0.1603, 0.8282, 0.0006], ["Si", 0.0056, 0.9965, 0.9998], ["Si", 0.1663, 0.3317, 0.0011], ["Si", 0.326, 0.6635, 0.9981], ["Si", 0.3351, 0.1728, 0.9981], ["Si", 0.5026, 0.5053, 0.9992], ["Si", 0.6649, 0.8311, 0.9995], ["Si", 0.5032, 0.0034, 0.9996], ["Si", 0.6679, 0.3298, 0.0009], ["Si", 0.8353, 0.6639, 0.0012], ["Si", 0.8311, 0.1668, 0.0007], ["C", 0.1662, 0.6661, 0.0141], ["C", 0.3324, 0.0009, 0.0109], ["C", 0.1678, 0.1661, 0.0136], ["C", 0.3346, 0.5011, 0.0126], ["C", 0.4978, 0.8321, 0.0117], ["C", 0.5026, 0.3373, 0.0119], ["C", 0.6688, 0.6676, 0.0129], ["C", 0.8348, 0.9989, 0.0111], ["C", 0.666, 0.1651, 0.0152], ["C", 0.8312, 0.4968, 0.0144], ["C", 0.9975, 0.8305, 0.0151], ["C", 0.9991, 0.3334, 0.013], ["Si", 0.1668, 0.6668, 0.0535], ["Si", 0.3329, 0.0003, 0.0523], ["Si", 0.1672, 0.1662, 0.0532], ["Si", 0.3339, 0.5005, 0.0529], ["Si", 0.4992, 0.833, 0.0525], ["Si", 0.5002, 0.3343, 0.0527], ["Si", 0.6672, 0.6668, 0.0532], ["Si", 0.8336, 0.9994, 0.0526], ["Si", 0.6664, 0.1664, 0.054], ["Si", 0.8328, 0.4992, 0.0538], ["Si", 0.9993, 0.8328, 0.0539], ["Si", 0.9995, 0.3334, 0.0533], ["C", 0.1667, 0.5, 0.0665], ["C", 0.3333, 0.8333, 0.0665], ["C", 0.1667, 1.0, 0.0665], ["C", 0.3333, 0.3333, 0.0665], ["C", 0.5, 0.6667, 0.0665], ["C", 0.5, 0.1667, 0.0665], ["C", 0.6667, 0.5, 0.0665], ["C", 0.8333, 0.8333, 0.0665], ["C", 0.6667, 1.0, 0.0665], ["C", 0.8333, 0.3333, 0.0665], ["C", 0.0, 0.6667, 0.0665], ["C", 0.0, 0.1667, 0.0665], ["Si", 0.1667, 0.5, 0.1066], ["Si", 0.3333, 0.8333, 0.1066], ["Si", 0.1667, 1.0, 0.1066], ["Si", 0.3333, 0.3333, 0.1066], ["Si", 0.5, 0.6667, 0.1066], ["Si", 0.5, 0.1667, 0.1066], ["Si", 0.6667, 0.5, 0.1066], ["Si", 0.8333, 0.8333, 0.1066], ["Si", 0.6667, 1.0, 0.1066], ["Si", 0.8333, 0.3333, 0.1066], ["Si", 0.0, 0.6667, 0.1066], ["Si", 0.0, 0.1667, 0.1066], ["C", 0.1667, 0.6667, 0.12], ["C", 0.3333, 0.0, 0.12], ["C", 0.1667, 0.1667, 0.12], ["C", 0.3333, 0.5, 0.12], ["C", 0.5, 0.8333, 0.12], ["C", 0.5, 0.3333, 0.12], ["C", 0.6667, 0.6667, 0.12], ["C", 0.8333, 0.0, 0.12], ["C", 0.6667, 0.1667, 0.12], ["C", 0.8333, 0.5, 0.12], ["C", 0.0, 0.8333, 0.12], ["C", 0.0, 0.3333, 0.12], ["Si", 0.1667, 0.6667, 0.1599], ["Si", 0.3333, 0.0, 0.1599], ["Si", 0.1667, 0.1667, 0.1599], ["Si", 0.3333, 0.5, 0.1599], ["Si", 0.5, 0.8333, 0.1599], ["Si", 0.5, 0.3333, 0.1599], ["Si", 0.6667, 0.6667, 0.1599], ["Si", 0.8333, 0.0, 0.1599], ["Si", 0.6667, 0.1667, 0.1599], ["Si", 0.8333, 0.5, 0.1599], ["Si", 0.0, 0.8333, 0.1599], ["Si", 0.0, 0.3333, 0.1599], ["C", 1.0, 0.5, 0.1731], ["C", 0.1667, 0.8333, 0.1731], ["C", 0.0, 0.0, 0.1731], ["C", 0.1667, 0.3333, 0.1731], ["C", 0.3333, 0.6667, 0.1731], ["C", 0.3333, 0.1667, 0.1731], ["C", 0.5, 0.5, 0.1731], ["C", 0.6667, 0.8333, 0.1731], ["C", 0.5, 1.0, 0.1731], ["C", 0.6667, 0.3333, 0.1731], ["C", 0.8333, 0.6667, 0.1731], ["C", 0.8333, 0.1667, 0.1731], ["Si", 1.0, 0.5, 0.2132], ["Si", 0.1667, 0.8333, 0.2132], ["Si", 0.0, 0.0, 0.2132], ["Si", 0.1667, 0.3333, 0.2132], ["Si", 0.3333, 0.6667, 0.2132], ["Si", 0.3333, 0.1667, 0.2132], ["Si", 0.5, 0.5, 0.2132], ["Si", 0.6667, 0.8333, 0.2132], ["Si", 0.5, 1.0, 0.2132], ["Si", 0.6667, 0.3333, 0.2132], ["Si", 0.8333, 0.6667, 0.2132], ["Si", 0.8333, 0.1667, 0.2132], ["C", 0.1667, 0.6667, 0.2266], ["C", 0.3333, 0.0, 0.2266], ["C", 0.1667, 0.1667, 0.2266], ["C", 0.3333, 0.5, 0.2266], ["C", 0.5, 0.8333, 0.2266], ["C", 0.5, 0.3333, 0.2266], ["C", 0.6667, 0.6667, 0.2266], ["C", 0.8333, 0.0, 0.2266], ["C", 0.6667, 0.1667, 0.2266], ["C", 0.8333, 0.5, 0.2266], ["C", 0.0, 0.8333, 0.2266], ["C", 0.0, 0.3333, 0.2266], ["H", 0.1667, 0.6667, 0.2492], ["H", 0.3333, 0.0, 0.2492], ["H", 0.1667, 0.1667, 0.2492], ["H", 0.3333, 0.5, 0.2492], ["H", 0.5, 0.8333, 0.2492], ["H", 0.5, 0.3333, 0.2492], ["H", 0.6667, 0.6667, 0.2492], ["H", 0.8333, 0.0, 0.2492], ["H", 0.6667, 0.1667, 0.2492], ["H", 0.8333, 0.5, 0.2492], ["H", 0.0, 0.8333, 0.2492], ["H", 0.0, 0.3333, 0.2492], ["O", 0.1152, 0.9056, 0.7881], ["O", 0.8062, 0.6495, 0.8294], ["O", 0.052, 0.1403, 0.8648], ["P", 0.4954, 0.2945, 0.6951], ["B", 0.2905, 0.6224, 0.9339], ["P", 0.6935, 0.6349, 0.8915], ["O", 0.2745, 0.4341, 0.6601], ["N", 0.4569, 0.5431, 0.7554], ["P", 0.2937, 0.5031, 0.7608], ["O", 0.9693, 0.4889, 0.6156], ["N", 0.1921, 0.4671, 0.9255], ["O", 0.3854, 0.1572, 0.706], ["P", 0.814, 0.9799, 0.8133], ["B", 0.8443, 0.6281, 0.7368], ["N", 0.3918, 0.5733, 0.8415], ["O", 0.3044, 0.6544, 0.9646], ["N", 0.1009, 0.3791, 0.8397], ["P", 0.7543, 0.7518, 0.6936], ["O", 0.717, 0.0439, 0.8269], ["N", 0.6629, 0.4784, 0.8925], ["O", 0.5814, 0.6622, 0.8761], ["O", 0.2535, 0.7128, 0.9169], ["O", 0.8673, 0.702, 0.6143], ["N", 0.2049, 0.0017, 0.929], ["P", 0.8599, 0.1816, 0.6473], ["O", 0.9691, 0.3428, 0.6563], ["O", 0.9945, 0.5241, 0.9668], ["B", 0.194, 0.3491, 0.9398], ["B", 0.4538, 0.5462, 0.8643], ["P", 0.0106, 0.5013, 0.6481], ["O", 0.6238, 0.3419, 0.6155], ["O", 0.0072, 0.9739, 0.614], ["O", 0.7057, 0.1644, 0.6523], ["O", 0.6936, 0.5595, 0.7404], ["N", 0.0661, 0.5097, 0.8841], ["O", 0.1611, 0.3255, 0.9675], ["P", 0.574, 0.6763, 0.944], ["P", 0.3381, 0.499, 0.6329], ["P", 0.7889, 0.5, 0.6889], ["N", 0.6631, 0.3461, 0.6948], ["O", 0.519, 0.5383, 0.9635], ["O", 0.5303, 0.0129, 0.614], ["P", 0.5506, 0.5511, 0.7304], ["O", 0.4527, 0.6685, 0.9265], ["B", 0.1154, 0.9361, 0.9515], ["N", 0.4429, 0.2395, 0.9121], ["O", 0.8922, 0.5732, 0.7144], ["O", 0.2411, 0.2878, 0.825], ["O", 0.8455, 0.6465, 0.9661], ["O", 0.1961, 0.4817, 0.7373], ["N", 0.3049, 0.0102, 0.8556], ["O", 0.7472, 0.894, 0.7883], ["O", 0.5762, 0.0843, 0.8629], ["P", 0.0065, 0.8387, 0.6285], ["O", 0.8988, 0.0846, 0.6606], ["O", 0.4718, 0.3307, 0.6598], ["O", 0.7342, 0.6062, 0.6789], ["P", 0.5035, 0.3454, 0.8865], ["O", 0.5039, 0.1371, 0.8149], ["N", 0.4556, 0.4524, 0.6147], ["O", 0.8433, 0.7513, 0.8803], ["O", 0.8171, 0.8881, 0.8407], ["O", 0.7356, 0.8264, 0.6673], ["P", 0.6744, 0.1721, 0.9514], ["O", 0.1915, 0.7693, 0.7503], ["P", 0.988, 0.6553, 0.9524], ["O", 0.5364, 0.0345, 0.9651], ["P", 0.0766, 0.2141, 0.8342], ["P", 0.9415, 0.1148, 0.8904], ["O", 0.1883, 0.3744, 0.6129], ["O", 0.0332, 0.9857, 0.9663], ["O", 0.3539, 0.1793, 0.6146], ["O", 0.4034, 0.4115, 0.8778], ["O", 0.5066, 0.6345, 0.6496], ["P", 0.1118, 0.667, 0.8994], ["P", 0.477, 0.3224, 0.6283], ["O", 0.9325, 0.0103, 0.9111], ["O", 0.8798, 0.5093, 0.6624], ["O", 0.4763, 0.4244, 0.7083], ["O", 0.9284, 0.7056, 0.7584], ["P", 0.3048, 0.1678, 0.9307], ["O", 0.8782, 0.8216, 0.7124], ["N", 0.5363, 0.8872, 0.6586], ["O", 0.3487, 0.6346, 0.6142], ["O", 0.3538, 0.2061, 0.9642], ["O", 0.9952, 0.2698, 0.9012], ["O", 0.2266, 0.2593, 0.9254], ["O", 0.8085, 0.17, 0.9662], ["O", 0.5107, 0.2735, 0.8586], ["P", 0.5407, 0.0274, 0.6478], ["O", 0.4397, 0.0717, 0.6575], ["O", 0.604, 0.6901, 0.7103], ["N", 0.119, 0.8066, 0.965], ["O", 0.6715, 0.8382, 0.6169], ["O", 0.0055, 0.8351, 0.659], ["B", 0.0901, 0.418, 0.9031], ["O", 0.018, 0.5687, 0.8331], ["P", 0.6011, 0.7959, 0.6479], ["P", 0.8783, 0.7817, 0.8458], ["P", 0.7336, 0.1381, 0.8539], ["O", 0.6841, 0.1753, 0.921], ["O", 0.8638, 0.1822, 0.6139], ["P", 0.2668, 0.4574, 0.8238], ["O", 0.6965, 0.6944, 0.9238], ["O", 0.788, 0.0652, 0.877], ["O", 0.1407, 0.7773, 0.877], ["O", 0.6735, 0.3068, 0.9662], ["O", 0.6505, 0.8094, 0.9641], ["O", 0.1403, 0.8362, 0.614], ["O", 0.0438, 0.8819, 0.8466], ["B", 0.1711, 0.8957, 0.8589], ["P", 0.9922, 0.4441, 0.8502], ["N", 0.9738, 0.1153, 0.8113], ["P", 0.4563, 0.114, 0.8443], ["P", 0.0942, 0.8028, 0.7659], ["N", 0.2522, 0.4907, 0.7921], ["N", 0.8383, 0.3024, 0.8527], ["O", 0.1516, 0.6187, 0.6555], ["N", 0.9824, 0.6458, 0.92]]}, "definitions": "The barrier for holes is the channel's valence edge less the insulator's, and that for electrons is the insulator's conduction edge less the channel's. By our own rule, the glass's valence edge passes over one filled level for every 20 anions, which in oxides usually puts it 0.2 to 0.7 eV under the highest, and with nitrogen can put it further. Its conduction edge passes over up to as many empty levels that are spread over fewer than ten atoms.", "run_times": ["r²SCAN and HSE06 on the channel's crystal (8 atoms): 8 s on 16 vCPUs (Intel Xeon).", "melt, quench and vibrations of the glass with PET-MAD, 6 runs (108 atoms): 973 to 1,247 s each on 4 vCPUs (Intel Xeon).", "r²SCAN relaxation of the glass in the DFT code, 4 runs (108 atoms): 296 to 1,444 s each on 16 vCPUs (AMD EPYC, Intel Xeon).", "levels of the glass in the DFT code, once with HSE06 and twice with dielectric-dependent PBE0, 4 runs (108 atoms): 192 to 356 s each on 16 vCPUs (AMD EPYC, Intel Xeon).", "r²SCAN relaxation of the glass in the DFT code, with no result, 2 runs: 371 to 1,265 s each on 16 vCPUs (AMD EPYC).", "melt and quench of the insulator on the channel with PET-MAD, 10 runs (287 atoms): 872 to 4,203 s each on 16 vCPUs (AMD EPYC, Intel Xeon).", "r²SCAN relaxation of the stack in the DFT code, 10 runs (383 atoms): 335 to 662 s each on 16 vCPUs (Intel Xeon)."]}